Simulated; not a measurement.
{"formula": "Rb2VSe3", "space_group": "C2/m", "property": "effective masses", "method": {"name": "r²SCAN+rVV10 without spin–orbit coupling or phonons, as the bare bands' conductivity masses, averaged over each edge's carriers at 300 K", "program": "The DFT code and BoltzTraP2 26.3.1"}, "notes": ["A carrier's mass is the harmonic mean over directions.", "The distance to the next band is the least at one k-point, among the states within 0.1 eV of the edge.", "The masses are averaged over magnetic domains.", "The moments are held in their order, which a real crystal may have lost at 300 K. Another order, even of nearly the same energy, can halve or double a heavy mass.", "Values are capped at 50 mₑ. A heavier mass is only rough, and the interpolation's noise can make it far too light.", "The remaining notes are on the crystal's structure and ground state.", "Without a U, the gap in r²SCAN+rVV10 of a compound with moments on an open d shell can be several times too narrow.", "r²SCAN+rVV10 can choose the wrong magnetic order, or give one to a crystal that really has none."], "caution": "Some of these results are doubtful; see the notes after them.", "values": {"electron_mass_mₑ": 3.8, "electron_masses_by_direction_mₑ": {"at 13° from [101]": 2.0, "at 8° from [10−1]": 5.5, "along b": 8.7}, "electron_density_of_states_mass_mₑ": 3.1, "effective_density_of_conduction_states_at_300_K_per_cm3": 1.4e+20, "distance_to_the_next_conduction_band_of_its_spin_eV": 0.04, "hole_mass_mₑ": 5.5, "hole_masses_by_direction_mₑ": {"along b": 2.0, "along c": 25, "normal to the bc plane": "over 50"}, "hole_density_of_states_mass_mₑ": 8.4, "effective_density_of_valence_states_at_300_K_per_cm3": 6.1e+20, "distance_to_the_next_valence_band_of_its_spin_eV": 0.01}, "structure": {"cell": {"a": 13.583, "b": 7.178, "c": 9.855, "beta": 124.56}, "sites": [["Rb", "4i", 0.0867, 0, 0.362], ["Rb", "4i", 0.2961, 0, 0.1809], ["V", "4i", 0.392, 0, 0.8319], ["Se", "4g", 0, 0.2411, 0], ["Se", "4i", 0.204, 0, 0.774], ["Se", "4i", 0.3943, 0, 0.6031]], "relaxed_in": "r²SCAN+rVV10", "starting_structure": "a calculated one from the Open Quantum Materials Database"}, "ground_state": {"method": "r²SCAN+rVV10", "program": "dft", "energy_above_hull_meV_per_atom": 12, "magnetic_order": "antiferromagnetic"}, "notes_on_the_results": {"notes": ["Holes: 1.99 mₑ along b, 25.1 along c and 160 normal to the bc plane, with a harmonic mean of 5.48. Their density-of-states mass, with all bands and valleys, is 8.42 mₑ. At the edge's own wavevector, the next band of its spin lies 0.21 eV lower. Among the states within 0.1 eV of the edge, that vertical distance falls to about 0.01 eV.", "The gap of these bands, 0.82 eV, is well under HSE06's, 2.24, but HSE06 can overstate the gaps of such compounds, so either may be the nearer.", "The magnetic cell is twice as large as the crystal's primitive cell. That folds the bands, so the next band can be the same one, brought from another wavevector.", "The remaining notes are on the crystal's structure and ground state.", "The crystal's relaxation began in space group P-1 with 12 atoms in the primitive cell, and ended within 0.03 Å of the higher symmetry of space group C2/m."], "on_the_method": {"known_error": "We have no test on magnets or on bands as narrow as its electrons' and holes', whose masses depend strongly on the functional, and whose real carriers often hop as small polarons."}}, "run_times": {"this_property": ["r²SCAN+rVV10 single point with band energies, 5 runs (24 atoms, 60 k-points, spin-polarised): from 77 s (bands at 37 k-points) to 8.3 min (bands at 320 k-points) on 16 vCPUs, summing to 22 min.", "BoltzTraP2, band interpolation and Boltzmann transport (24 atoms, 10 bands, 562 irreducible k-points): 6 s on 4 vCPUs (AMD EPYC).", "Together these used 6.0 vCPU-hours."]}}